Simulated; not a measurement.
{"material": "amorphous La₄₄W₃₀Nb₂₆ oxide", "family": "optical oxide films and glasses", "design": {"base": "La", "second": "Nb", "second_percent": 26, "third": "W", "third_percent": 30, "fourth": null, "fourth_percent": 0}, "nominal_atomic_percent": {"La": 13.71, "Nb": 8.1, "O": 68.85, "W": 9.35}, "method": "One cell of this glass, which learned potentials quenched from the melt and DFT then relaxed. One cell's values scatter about the glass's. Springs kept the hot anions from pairing. So fast a quench leaves more disorder than a real glass has, and the composition may really crystallise or unmix. VASP then calculated the cells in r²SCAN+rVV10 at one k-point, without spin. A cell counts as relaxed if no force is over 0.15 eV/Å. A learned potential proposes how the ions follow a strain or a field, and directions in which it slides are pinned. That can leave one cell's modulus a fifth too high. The moduli are Voigt's averages, an upper bound. Neighbours are counted within 1.32 times the cation's usual distance to its three nearest anions, and their means are over the cations. The mean bond length averages each kind of bond's median. The formation energy is from the elements' crystals and molecules, whose runs had their own cutoff and k-meshes, with no correction. The electrons' responses are plain r²SCAN's. The spectrum is of independent electrons on a finer mesh, with the empty bands raised by HSE06's shift. Tauc's line is fitted where α is 30,000 to 200,000 per cm, and no gap is given where it ends well below the cells' lowest transitions. The index is at 633 nm, from ε∞ in a finite field, with that spectrum's dispersion.", "check_against_measurements": {"summary": "Against measurements on dense films and bulk glasses of oxides and oxynitrides, this method's mean error, and its root-mean-square error in a change, were: density 1% low and 5% (45 cases); Young's modulus 18% low and 21% (29 cases); index 1% high and 3% (34 cases); dielectric constant κ 3% low and 37% (76 cases); Tauc gap 13% low and 23% (31 cases, and 1 with no value). Over amorphous materials of all sorts, they were 1% high and 2% for 50 bond lengths, and 1% high and 13% for 53 coordination numbers. No formation energy or thermal conductivity was compared.", "properties": {"density": {"bar": "met", "least_change_taken_as_resolved": "12%"}, "Young's modulus": {"bar": "missed, with an error in a change of 21% (23% among films), against a bar of 11% and 64% for predicting no change", "least_change_taken_as_resolved": "26%"}, "refractive index": {"bar": "missed, with an error in a change of 4.1% among films, against a bar of 3.5% and 19% for predicting no change", "least_change_taken_as_resolved": "7%"}, "dielectric constant κ": {"bar": "missed, with an error in a change of 37% (45% among films), against a bar of 15% and 90% for predicting no change", "least_change_taken_as_resolved": "57%"}, "Tauc gap": {"bar": "missed, with an error in a change of 23%, against a bar of 9% and 39% for predicting no change", "least_change_taken_as_resolved": "26%"}, "mean bond length": {"bar": "missed, with an error in a change of 2.7% among films, against a bar of 2% and 22% for predicting no change", "least_change_taken_as_resolved": "4%"}, "mean coordination number": {"bar": "missed, with an error in a change of 13% (15% among films), against a bar of 10% and 69% for predicting no change", "least_change_taken_as_resolved": "17%"}}}, "known_limit": "In the comparison with measurements, five of nine films with much La or Zr had a calculated κ of 1.6 to 1.8 times the measured one, though two of LaLuO₃ had a third too little. So a rise in κ that comes from adding either may not be real.", "atoms_in_the_cell": {"La": 13, "Nb": 9, "O": 69, "W": 9}, "density_g_per_cm3": 5.847, "youngs_modulus_gpa": 61.604, "mean_coordination": 6.258, "mean_bond_length_angstrom": 2.222, "formation_energy_ev_per_atom": -3.052, "static_dielectric_constant": 17.437, "refractive_index": 2.024, "tauc_gap_ev": 4.556, "bulk_modulus_gpa": 53.954, "shear_modulus_gpa": 23.518, "electronic_dielectric_constant": 3.929, "hse06_gap_between_levels_at_gamma_ev": 4.452, "failures": [], "structure_from_the_learned_potential": {"cubic_cell_side_angstrom": 11.88, "positions_angstrom": {"La": [[9.911, 8.294, 9.769], [8.568, 0.619, 6.971], [5.775, 6.835, 10.585], [0.809, 7.511, 6.189], [11.315, 1.027, 0.832], [3.787, 1.051, 7.989], [4.786, 3.897, 1.631], [10.348, 7.127, 3.149], [4.671, 6.916, 6.705], [10.389, 3.077, 9.688], [4.46, 9.332, 2.152], [10.98, 10.792, 4.758], [2.809, 9.282, 9.218]], "Nb": [[7.476, 5.349, 4.242], [8.545, 8.54, 5.991], [1.02, 10.253, 2.08], [6.237, 9.552, 8.418], [8.446, 11.735, 10.432], [2.989, 9.998, 5.265], [1.494, 4.227, 11.687], [9.845, 3.047, 4.166], [4.939, 0.485, 11.575]], "O": [[6.272, 4.956, 5.611], [6.524, 8.611, 6.76], [4.653, 10.598, 8.65], [6.654, 10.547, 1.915], [11.849, 4.331, 7.963], [4.392, 8.981, 4.577], [2.729, 3.213, 0.596], [10.35, 8.228, 5.266], [1.78, 7.278, 10.524], [7.406, 10.995, 8.319], [5.025, 2.937, 6.81], [9.216, 0.542, 0.045], [1.467, 5.812, 1.043], [8.829, 8.879, 2.648], [8.053, 4.146, 9.414], [0.676, 6.472, 3.768], [5.724, 5.272, 8.46], [11.61, 5.408, 10.455], [4.727, 7.933, 8.759], [7.098, 8.627, 9.773], [0.733, 10.976, 0.427], [0.092, 11.752, 2.838], [8.701, 9.7, 11.752], [6.587, 7.974, 0.97], [0.252, 9.554, 9.57], [2.064, 4.5, 9.915], [6.647, 4.847, 0.118], [6.562, 1.032, 5.542], [7.607, 2.999, 7.007], [11.597, 3.442, 5.13], [0.107, 2.996, 11.613], [2.151, 6.214, 7.834], [7.774, 3.26, 4.315], [6.391, 5.358, 2.829], [8.691, 10.342, 5.641], [5.088, 2.831, 3.942], [9.497, 5.048, 4.232], [9.719, 1.363, 4.974], [3.856, 5.768, 11.815], [3.565, 6.89, 2.342], [5.38, 1.938, 0.719], [10.959, 11.105, 7.327], [8.927, 5.835, 1.689], [11.494, 0.763, 10.011], [8.689, 1.333, 9.328], [0.574, 0.762, 5.545], [9.331, 3.663, 11.779], [1.045, 9.601, 5.254], [9.801, 10.629, 9.621], [7.848, 7.189, 4.703], [2.719, 4.296, 3.184], [6.579, 11.598, 10.896], [1.889, 2.49, 7.195], [5.81, 2.446, 9.323], [11.64, 7.094, 8.341], [10.848, 1.926, 7.543], [2.857, 8.725, 6.826], [2.022, 8.578, 1.229], [11.578, 9.127, 2.709], [3.719, 0.882, 10.272], [2.626, 10.415, 3.232], [2.95, 6.356, 5.046], [9.05, 8.14, 7.681], [10.36, 2.667, 2.526], [4.102, 11.102, 0.716], [8.632, 6.476, 10.843], [1.636, 11.461, 8.475], [3.536, 11.526, 6.05], [4.062, 8.325, 11.532]], "W": [[0.321, 2.254, 6.404], [2.395, 5.985, 3.389], [2.674, 7.188, 0.178], [11.77, 11.216, 8.928], [6.12, 2.73, 5.357], [8.41, 5.145, 0.14], [0.752, 5.612, 8.91], [6.647, 3.699, 8.434], [7.736, 9.292, 1.321]]}}, "structure_relaxed_by_dft": {"cubic_cell_side_angstrom": 11.532, "positions_angstrom": {"La": [[9.758, 7.791, 9.553], [8.388, 0.75, 6.629], [5.834, 6.706, 10.555], [0.405, 7.272, 5.9], [10.675, 0.983, 0.786], [3.733, 1.06, 7.827], [4.537, 3.591, 1.614], [9.939, 7.322, 2.495], [4.397, 6.721, 6.516], [10.121, 3.102, 9.312], [4.662, 8.882, 2.494], [10.716, 10.586, 4.362], [2.768, 9.285, 9.139]], "Nb": [[7.174, 5.425, 3.852], [8.342, 8.353, 5.677], [1.321, 10.183, 1.723], [6.12, 9.175, 8.234], [7.988, 11.213, 9.831], [2.849, 9.676, 5.301], [1.42, 4.018, 11.365], [9.643, 3.278, 3.97], [4.733, 11.411, 0.043]], "O": [[6.072, 5.041, 5.349], [6.494, 8.248, 6.63], [4.668, 10.332, 7.967], [6.126, 10.47, 1.401], [0.083, 4.215, 7.606], [4.389, 8.603, 4.817], [2.518, 2.917, 0.715], [10.014, 8.116, 4.683], [2.011, 6.859, 9.992], [7.435, 10.613, 8.011], [4.929, 3.142, 6.758], [8.459, 11.158, 0.257], [1.329, 5.638, 1.037], [8.515, 9.56, 2.736], [7.82, 4.016, 9.389], [0.266, 6.219, 3.483], [5.584, 5.23, 8.411], [11.402, 5.167, 10.142], [4.746, 7.84, 8.75], [7.273, 8.279, 9.536], [0.761, 10.907, 0.128], [0.38, 0.105, 2.569], [9.186, 8.549, 0.365], [6.719, 8.017, 1.098], [0.316, 9.261, 9.278], [2.146, 4.101, 9.613], [6.33, 4.411, 0.089], [6.309, 1.162, 5.473], [7.47, 3.132, 6.866], [11.389, 3.588, 4.932], [0.035, 2.817, 11.247], [2.378, 5.766, 7.449], [7.475, 3.327, 4.042], [5.841, 5.435, 2.62], [8.439, 10.162, 5.442], [4.758, 2.832, 3.928], [9.189, 5.18, 4.237], [9.462, 1.535, 4.678], [3.769, 5.48, 0.069], [3.193, 6.948, 2.228], [5.105, 1.542, 0.605], [10.531, 10.826, 7.14], [8.378, 5.143, 1.856], [10.833, 0.797, 9.787], [8.274, 1.325, 9.113], [0.615, 0.862, 5.274], [8.944, 2.96, 0.004], [0.884, 9.388, 5.32], [9.51, 10.14, 9.522], [7.489, 7.287, 4.188], [2.519, 4.208, 3.12], [6.202, 10.661, 10.335], [2.003, 2.51, 6.936], [5.53, 2.329, 9.14], [0.033, 6.872, 8.155], [10.567, 1.916, 7.289], [2.663, 8.471, 6.883], [1.587, 8.382, 0.703], [11.415, 9.123, 2.488], [3.644, 11.514, 10.077], [2.588, 9.793, 3.349], [2.534, 6.423, 4.805], [9.178, 7.772, 7.193], [10.244, 2.916, 2.35], [3.413, 10.551, 1.123], [8.584, 5.992, 10.81], [1.514, 11.374, 8.294], [3.298, 11.326, 5.862], [4.069, 8.118, 11.411]], "W": [[0.413, 2.338, 6.175], [2.021, 5.873, 3.17], [2.633, 6.982, 0.152], [11.342, 10.925, 8.725], [5.939, 2.887, 5.22], [8.103, 4.528, 0.191], [1.041, 5.379, 8.603], [6.407, 3.625, 8.317], [7.795, 9.522, 1.132]]}}, "run_times": ["melt and quench on the learned potential PET-MAD-S 1.6 (with VASP's single points, to correct its pressure), 6 runs (99 to 103 atoms): 7,924 to 17,764 s each on 4 vCPUs (AMD EPYC).", "r²SCAN+rVV10 relaxation in VASP, 6 runs (99 to 103 atoms): 3,011 to 10,565 s each on 16 vCPUs (AMD EPYC).", "r²SCAN response to a field in VASP, 4 runs (99 to 103 atoms): 4,484 to 6,219 s each on 16 vCPUs (AMD EPYC, Intel Xeon).", "r²SCAN+rVV10 force constants in VASP, 4 runs (99 to 103 atoms): 1,278 to 1,511 s each on 16 vCPUs (AMD EPYC).", "r²SCAN+rVV10 elastic constants in VASP, 6 runs (99 to 103 atoms): 1,664 to 3,647 s each on 16 vCPUs (AMD EPYC, Intel Xeon).", "HSE06 levels in VASP, 4 runs (99 to 103 atoms): 450 to 603 s each on 16 vCPUs (AMD EPYC).", "r²SCAN optical spectrum in VASP, 4 runs (99 to 103 atoms): 1,017 to 1,688 s each on 16 vCPUs (AMD EPYC, Intel Xeon).", "a step, with no result, 2 runs: 9,551 to 10,536 s each on 16 vCPUs (AMD EPYC, Intel Xeon)."]}